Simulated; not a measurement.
{"formula": "TiMnFe4", "space_group": "F-43m", "property": "relaxed structure and formation energy", "method": {"name": "r²SCAN", "program": "dft", "known_error": "On magnetic metals in our tests, it missed measured formation enthalpies by 0.08 eV per atom and volumes by 2% on average. Its competing phases and elements may have used any of our builds. Put on one zero, their energies agreed within 0.13 meV per atom in nine of ten, but about one magnetic run in fifty ended in another state."}, "notes": ["A learned potential took the relaxation's first steps, and DFT finished it. No distortion of lower symmetry was looked for, except any that an order of spins or orbitals brings, so the crystal may be unstable against one.", "The hull is built from a list of measured and predicted phases of these elements, in the same method. Most of those were relaxed by a learned potential and then loosely by DFT, which in a few left the potential's cell as it was.", "In our tests the cohesive energies of 22 transition metals missed by 0.4 eV per atom on average, and a compound carries its elements' errors in proportion.", "The states at the Fermi level are averaged over about 0.1 eV.", "The formation energy is relative to ω-Ti (lower in r²SCAN than its usual form), antiferromagnetic δ-Mn (lower in r²SCAN than its usual form) and ferromagnetic bcc Fe.", "Our list of phases has no other structure of this formula, so none was compared.", "r²SCAN puts the magnetic metals Cr, Fe and Co too low in energy beside many of their compounds, so one that has been made can seem unstable, most of all where that element is among its competing phases. In our tests, the formation energies of CoSb, Co₂P, Zr₂Co, HfCo₂, FeGe, FeSi and Cr₃Si lay about 0.1 to 0.2 eV per atom above measured ones, but those of Pt's alloys with Cr or Fe (CrPt₃, FePt, FePt₃ and Fe₃Pt) lay about as far below.", "r²SCAN can give a metal moments that are too large, or that the real one lacks, and can choose the wrong order."], "structure": {"cell": {"a": 6.761}, "sites": [["Ti", "4a", 0, 0, 0], ["Mn", "4c", 0.25, 0.25, 0.25], ["Fe", "16e", 0.6244, 0.6244, 0.6244]], "relaxed_in": "r²SCAN", "before_relaxation": {"source": "a calculated one from the Alexandria database", "space_group": "F-43m", "cell": {"a": 6.697}, "sites": [["Ti", "4a", 0, 0, 0], ["Mn", "4c", 0.25, 0.25, 0.25], ["Fe", "16e", 0.6246, 0.6246, 0.6246]]}}, "values": {"formation_energy_eV_per_atom": -0.117, "energy_above_hull_meV_per_atom": 0, "cohesive_energy_eV_per_atom": 4.55, "band_gap_eV": 0.0, "states_at_fermi_level_per_eV_per_atom": 0.43, "unenhanced_sommerfeld_coefficient_mJ_per_K2_per_mol_of_atoms": 1.01, "density_g_per_cm3": 7.01, "volume_Å3_per_atom": 12.88, "magnetic_order": "ferrimagnetic", "kind_of_order_is_decided_in_this_method": true, "net_moment_μB_per_formula_unit": 11.33, "dimensions_of_bonding": 3, "is_polar": false, "nearest_neighbours_Å": {"Fe–Fe": 2.38, "Mn–Fe": 2.8, "Ti–Fe": 2.8}, "neighbours": {"Ti": "12 Fe at 2.80 Å and 4 Mn at 2.93 Å", "Mn": "12 Fe at 2.80 Å and 4 Ti at 2.93 Å", "Fe": "6 Fe (3 at 2.38 and 3 at 2.40 Å), 3 Mn at 2.80 Å and 3 Ti at 2.80 Å [icosahedron]"}, "lowest_mixture_of_other_formulas": [{"formula": "TiFe2", "space_group": "Fd-3m", "share_of_atoms": 0.5, "formation_energy_eV_per_atom": -0.218, "structure_is_by_analogy": true}, {"formula": "Fe", "share_of_atoms": 0.333}, {"formula": "Mn", "share_of_atoms": 0.167}], "energy_above_that_mixture_meV_per_atom": -8}, "notes_on_the_results": {"notes": ["The TiFe₂ in the mixture lies 7 meV per atom below a measured form, which is in space group P6_3/mmc (COD 1539904).", "The relaxed crystal is itself among the listed phases, one from Alexandria."]}, "run_times": {"relaxation_and_ground_state": ["The learned potential PET-OMat, first guess at the structure, which DFT may not use (6 atoms): 8 s on 4 vCPUs (Intel Xeon).", "r²SCAN single point, 2 runs (6 atoms, spin-polarised): 9 s (5×5×5 k-mesh) and 10 s (432 k-points, light settings) on 4 vCPUs.", "r²SCAN single point (12 atoms, 216 k-points, spin-polarised, light settings): 38 s on 16 vCPUs (AMD EPYC).", "r²SCAN relaxation, 4 runs (spin-polarised, 6 steps): from 18 s (6 atoms, 8×8×8 k-mesh) to 1.8 min (12 atoms, 256 k-points) on 4 vCPUs (Intel Xeon), summing to 3.3 min.", "r²SCAN single point, 12 runs (spin-polarised): from 5 s (6 atoms, 432 k-points, light settings) to 45 s (12 atoms, 216 k-points, light settings) on 4 vCPUs, summing to 3.6 min.", "r²SCAN single point with band energies (6 atoms, 11×11×11 k-mesh, bands at 108 k-points, spin-polarised): 25 s on 4 vCPUs (Intel Xeon 6975P-C).", "Together these used 41 vCPU-minutes."]}}